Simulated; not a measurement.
{"formula": "Ti2CuAl", "space_group": "P4/mmm", "property": "altermagnetism and spin splitting", "method": {"name": "r²SCAN", "program": "dft", "known_error": "Its classing of a given order agreed with a second analysis for all 137 antiferromagnets in our tests, so it is as sure as the calculated order and structure."}, "notes": ["The remaining notes are on the crystal's structure and ground state.", "r²SCAN can give a metal moments that are too large, or that the real one lacks, and can choose the wrong order."], "caution": "The crystal's structure or ground state is in some doubt; see the notes after the results.", "values": {"is_altermagnet": false, "largest_spin_moment_within_a_sphere_μB": 0.59}, "structure": {"cell": {"a": 2.799, "c": 7.734}, "sites": [["Ti", "2g", 0, 0, 0.2371], ["Cu", "1c", 0.5, 0.5, 0], ["Al", "1d", 0.5, 0.5, 0.5]], "relaxed_in": "r²SCAN", "starting_structure": "a calculated one from the Alexandria database"}, "ground_state": {"method": "r²SCAN", "program": "dft", "energy_above_hull_meV_per_atom": 50, "magnetic_order": "antiferromagnetic", "kind_of_order_is_decided_in_this_method": false}, "notes_on_the_results": {"notes": ["In the calculated order, spins are opposed in 1/4 of the Ti–Ti pairs at 2.80 Å and in none at 3.67 Å. The real crystal's pattern can be another.", "It isn't an altermagnet, since a translation takes one spin's atoms to the other's, which makes the two spins' bands the same at every k-point. None of the orders that were searched is one.", "The remaining notes are on the crystal's structure and ground state.", "The magnetic order is undecided, since the lowest states are too close to rank with confidence.", "In its magnetic order, a distortion strains the crystal by up to 0.6% and shifts atoms by up to 0.02 Å, which is averaged out in the structure that is given."]}}